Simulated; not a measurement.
{"property": "binding of a point defect to a dislocation", "host": "ZnTe", "host_structure": "zinc-blende", "dislocation": "perfect screw dislocation", "burgers_vector": "1/2⟨110⟩, 4.32 Å long", "line": "⟨110⟩", "form": "another bonding, which relaxed from the start 'glide set, reconstructed with a double period'", "defect": "interstitial Cl", "series": ["Interstitials at the perfect screw dislocation (glide set) in ZnTe, by defect", "Interstitial Cl at the dislocations of ZnTe, by dislocation"], "definition": "The defect's energy in the perfect crystal less that at its best place found at the core, each over the same cell without it, so that a positive value means attraction. The defect is defined by the atoms added and removed, and may take any shape. The main value has the Fermi level at the middle of each method's own gap, and on each side the charge that HSE06 makes stable there, among those found. The cores' own bands keep their filling.", "cell": "A periodic cell of 576 atoms, 17.3 Å long along the line, has two straight dislocations of opposite sign. Each lies 21 Å from the nearest other, and the cell was strained to cancel its mean stress, except along the line. They were begun undissociated, and the cell is too small for widely split partials. One dislocation takes the defect.", "method": "Plane-wave PAW DFT in our DFT code, at 0 K, with no vibrations or spin–orbit coupling. Every run has a cutoff of 330 eV (the middle of its fade, and below the program's default for many elements), with our DFT code's larger frozen core for Te, and Gaussian smearing of 0.01 eV. r²SCAN relaxed the structures, at its own lattice. The values in HSE06 and a dielectric-dependent r²SCAN hybrid (12.7% exact exchange, which is 1/ε∞ in r²SCAN) are single points on those. Each supercell's energy follows our DFT code's search for lower electronic states, magnetic ones included. The reference is a perfect supercell of 576 atoms with the same length along the line. Forces are under 0.02 eV/Å, at the k-point (¼, ¼, ¼). Charged cells have Kumagai and Oba's correction, with r²SCAN's static permittivity (a mean of 10.5), and the two cells are aligned by the potential at the atoms farthest from the cores. A charge counts only where our own test finds its carriers bound to the defect, and not spread through the cell or along a core. A carrier that only a hybrid's own relaxation would trap is missed.", "search": "At the core the learned potential PET-MAD made 96 relaxations, from unlike hollows and other places and from random leaps. At each charge of the main search another learned potential relaxed 76 starts. DFT relaxed 16 structures: the lowest of those, and at other charges its own lowest and some with a bond opened. The perfect crystal was searched likewise, with 11 in DFT.", "known_errors": "This kind of calculation missed its small check against measurements. In Si, r²SCAN binds neutral O 44% and neutral B 90% more strongly than measured, and neutral Au 53% more weakly, though measurements average over sites. A weaker check of sites, mostly against images of nitride alloys, passed with 9 of 10: in eight cases in GaN, AlN and diamond (four from one experiment) r²SCAN puts the solute on the observed side of the core, as its size alone would, and in GaN it picks the dislocation that gathers more Al, but not the one that gathers more Mg. Binding energies in other hosts, and the charge levels, are unchecked. In 15 repeats, a cell with 1.8 times the atoms changed r²SCAN's binding by 0.025 eV (3%) on average, and by up to 0.08 eV (20%) for a charged dopant in GaAs. In 5, a longer line changed it by 0.016 eV (1%) on average. In 29 random cases, two searches from different seeds, one twice as wide and neither with exchanges of atoms, gave main values within 0.05 eV in 25. For a vacancy and an interstitial in SiC they differed by 0.6 and 0.7 eV (19 and 66%). In 6 cases the energy at some charge differed by over 0.1 eV, so the other charges and the levels are less sure. On 67 bindings in 14 semiconductors, r²SCAN in VASP differed by 0.024 eV (2%) on average, and at most by 0.18 eV (43%), for Cu in InP. That leaves out five in which VASP ended in another spin state, and those in which it gave no value. In 58 tests of r²SCAN, PBEsol and RPBE on small cells, these settings gave forces within 0.5% of those at 600 eV with the default cores.", "doubts": ["Some of these results are doubtful; see the notes after them."], "charge": {"at_the_core": 0, "in_the_perfect_crystal": -1}, "binding_energy_eV": {"r²SCAN": 1.99, "HSE06": 1.97, "dielectric-dependent r²SCAN hybrid": 1.97}, "agreement": "All find attraction. They span 0.02 eV, or 1% of their mean size.", "by_charge": {"+3": {"r²SCAN at the core": "leaves holes in a band", "r²SCAN in the perfect crystal": "not calculated"}, "+1": {"r²SCAN at the core": "2 Zn at 2.35–2.40 Å, 0.0 μB", "r²SCAN in the perfect crystal": "1 Zn + 1 Te at 2.37–2.46 Å, 0.0 μB", "binding_eV": {"r²SCAN": 2.53, "HSE06": 2.55}}, "0": {"r²SCAN at the core": "2 Zn at 2.32 Å, 1.0 μB", "r²SCAN in the perfect crystal": "2 Zn + 1 Te at 2.27–2.83 Å, 1.0 μB", "binding_eV": {"r²SCAN": 2.49}}, "−1": {"r²SCAN at the core": "2 Zn at 2.30 Å, 0.0 μB", "r²SCAN in the perfect crystal": "4 Zn at 2.54–2.55 Å, 0.0 μB", "binding_eV": {"r²SCAN": 1.74, "HSE06": 1.71}}, "−3": {"r²SCAN at the core": "changes the other dislocation's bonds, probably by passing carriers to it", "r²SCAN in the perfect crystal": "not calculated"}}, "charge_levels": {"about": "Transitions between the charges that count, in eV above the perfect crystal's valence edge, so with no shallow, hydrogen-like ones. HSE06 has only the charges that r²SCAN makes stable, or nearly so, in or near its gap, at the core or in the crystal. The core's are given only within the window in which the clean core stays neutral, as judged by the clean array's bands and by opening or forming a bond to trap two carriers, with like trials of one. Here it's narrowed by a deeper trap, which separate runs found by relaxing a guest's charged form without the guest.", "r²SCAN": {"crystal's_gap": 1.8, "in_the_perfect_crystal": {"+1/−1": 0.54}, "window": [0.12, 1.45], "at_the_core": {"+1/0": 0.72, "0/−1": 1.14}, "binding_eV_with_the_Fermi_level_at_the_window's_ends": [2.53, 1.74]}, "HSE06": {"crystal's_gap": 2.24, "in_the_perfect_crystal": {"+1/−1": 0.8}, "window": [0.3, 1.84], "at_the_core": {"+1/0": 1.06, "0/−1": 1.39}, "binding_eV_with_the_Fermi_level_at_the_window's_ends": [2.55, 1.71]}}, "by_place": {"about": "r²SCAN's binding at each unlike place that it relaxed, with the charge −1 there and in the perfect crystal.", "columns": ["x from the core's middle (Å)", "y", "the clean site's volume (% over the crystal's)", "nearest atoms", "binding (eV)"], "rows": [[-0.3, 0.0, 7.8, "2 Zn at 2.30 Å", 1.74], [-1.2, 2.3, 2.5, "2 Zn at 2.33–2.35 Å", 1.26], [1.5, -1.6, 5.6, "2 Zn at 2.34–2.37 Å", 0.93], [4.5, 1.6, 0.4, "2 Zn at 2.37–2.38 Å", 0.84]]}, "structures_in_r²SCAN": {"about": "Of the main states. Atoms are given in Å from the guest, with z along the line, and at the core y normal to {111}. The crystal's nearest neighbours are 2.65 Å apart. An interstitial's clean site is the six nearest atoms of the clean cell. A Löwdin charge depends on its basis, and suits only a comparison of the two places.", "clean_core": {"period_ang": 4.32, "in_8.65_ang_of_line": {"rings_of_3_4_5_or_7_atoms": {}, "atoms_without_their_four_usual_neighbours": {"Te bonded to 3 Zn": 2, "Zn bonded to 3 Te": 2}}, "shortest_and_longest_bonds_ang": {"Zn–Te": [2.5, 2.8]}, "least_and_greatest_bond_angle_deg": [86, 134]}, "at_the_core": {"ang_from_the_core's_middle": 0.3, "clean_site's_Voronoi_volume_percent_over_the_crystal's": 7.9, "electron's_potential_energy_at_the_clean_site_over_the_far_atoms'_eV": 0.11, "nearest_atoms": "2 Zn at 2.32 Å", "host_atoms_that_moved_over_0.3_bonds": 2, "Lowdin_charge_e": -0.67, "moment_added_to_the_cell_muB": 1.0, "guest's_Hirshfeld_moment_muB": 0.02, "atoms": ["Cl 0.00 0.00 0.00", "Zn -0.95 0.55 -2.04", "Zn -0.89 0.63 2.05", "Te 0.82 -0.83 3.27", "Te 0.98 -0.56 -3.30", "Zn 3.03 0.24 -1.83", "Zn 0.80 -3.04 1.81", "Te -0.77 3.21 1.80", "Te -3.30 -0.50 -1.78", "Te -0.79 3.14 -2.53", "Te -3.24 -0.45 2.55", "Zn 3.14 0.22 2.71", "Zn 0.84 -3.10 -2.72", "Te 3.02 2.88 -1.04", "Te 4.32 -0.59 0.38", "Te -1.67 -3.95 1.07", "Zn 1.79 3.86 1.23", "Te 2.00 -3.96 -0.41", "Zn -3.01 -3.12 -1.19", "Zn -2.06 4.02 -0.34", "Zn -4.50 0.44 0.36"]}, "in_the_perfect_crystal": {"nearest_atoms": "4 Zn at 2.54–2.55 Å", "host_atoms_that_moved_over_0.3_bonds": 0, "Lowdin_charge_e": -0.68, "moment_added_to_the_cell_muB": 0.0, "charge_correction_eV": 0.07, "atoms": ["Cl 0.00 0.00 0.00", "Zn 1.20 -0.85 -2.07", "Zn -2.40 -0.85 0.00", "Zn 0.00 2.55 0.00", "Zn 1.20 -0.85 2.08", "Te 1.33 1.88 -2.29", "Te -1.33 -1.88 -2.29", "Te 1.33 1.88 2.29", "Te -1.33 -1.88 2.30", "Te 2.65 -1.88 0.00", "Te -2.65 1.88 0.00"]}}, "notes_on_the_results": {"doubts": ["Atoms over two bonds from the defect moved by up to 1.3 Å, so the core has shifted or been rebuilt, and the value holds for one defect in each 17 Å of line."]}, "run_times": ["r²SCAN relaxation of the host alone in the dipole's cell, with a search for lower electronic states, in our DFT code (576 atoms): 56 s on one H100.", "a search of a defect's sites and shapes, with the learned potential PET-MAD, 2 runs (576 atoms): 325 to 494 s each on 16 vCPUs (AMD EPYC 9755).", "r²SCAN relaxation of the defect in the dipole's cell, with a search for lower electronic states, in our DFT code, 16 runs (577 atoms): 57 to 135 s each on one H100.", "relaxations with a learned potential, and not DFT, 10 runs (577 atoms): 5 to 24 s each on one shared H100.", "r²SCAN relaxation of the host after the guest has left, in the dipole's cell, with a search for lower electronic states, in our DFT code, 7 runs (576 atoms): 56 to 75 s each on one H100.", "HSE06 single point of the defect in the dipole's cell, with a search for lower electronic states, in our DFT code, 3 runs (577 atoms): 136 to 143 s each on one H100.", "HSE06 single point of the host alone in the dipole's cell, with a search for lower electronic states, in our DFT code (576 atoms): 124 s on one H100.", "r²SCAN relaxation of carriers that the clean core traps, in the dipole's cell, with a search for lower electronic states, in our DFT code, 8 runs (576 atoms): 65 to 171 s each on one H100.", "HSE06 single point of carriers that the clean core traps, in the dipole's cell, with a search for lower electronic states, in our DFT code (576 atoms): 128 s on one H100.", "dielectric-dependent r²SCAN hybrid single point of the defect in the dipole's cell, with a search for lower electronic states, in our DFT code (577 atoms): 190 s on one H100.", "dielectric-dependent r²SCAN hybrid single point of the host alone in the dipole's cell, with a search for lower electronic states, in our DFT code (576 atoms): 191 s on one H100.", "r²SCAN relaxation of the host alone in the perfect supercell, with a search for lower electronic states, in our DFT code (576 atoms): 49 s on one H100.", "r²SCAN relaxation of the defect in the perfect supercell, with a search for lower electronic states, in our DFT code, 11 runs (577 atoms): 53 to 132 s each on one H100.", "HSE06 single point of the defect in the perfect supercell, with a search for lower electronic states, in our DFT code, 2 runs (577 atoms): 134 to 141 s each on one H100.", "HSE06 single point of the host alone in the perfect supercell, with a search for lower electronic states, in our DFT code (576 atoms): 127 s on one H100.", "dielectric-dependent r²SCAN hybrid single point of the defect in the perfect supercell, with a search for lower electronic states, in our DFT code (577 atoms): 184 s on one H100.", "dielectric-dependent r²SCAN hybrid single point of the host alone in the perfect supercell, with a search for lower electronic states, in our DFT code (576 atoms): 191 s on one H100."]}